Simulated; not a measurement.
{"formula": "NbBr5", "space_group": "P-1", "property": "relaxed structure and ground state", "method": {"name": "vdW-DF3-opt2", "program": "VASP 6.6.1", "in_general": "The crystal is relaxed with density functional theory in VASP, a plane-wave PAW code, using vdW-DF3-opt2, a nonlocal van der Waals functional, with spin. DFT starts from a learned potential's guess (PET-MAD or PET-OMat) where that lies near the starting structure, and from the starting structure too where the guess goes far. A few collinear magnetic orders are tried wherever a moment survives, and the relaxation keeps the starting symmetry unless such an order lowers it. All this is at 0 K, for perfectly ordered crystals, without zero-point energy, spin–orbit coupling or a Hubbard U. VASP gives the energies, forces and stresses, and our own optimiser moves the atoms and the cell, with the stress corrected for the finite cutoff."}, "structure": {"cell": {"a": 6.443, "b": 7.019, "c": 9.557, "alpha": 108.88, "beta": 90.82, "gamma": 116.27}, "sites": [["Nb", "2i", 0.1077, 0.2229, 0.224], ["Br", "2i", 0.0773, 0.8136, 0.5594], ["Br", "2i", 0.1254, 0.6139, 0.8521], ["Br", "2i", 0.2505, 0.1896, 0.9541], ["Br", "2i", 0.3128, 0.003, 0.248], ["Br", "2i", 0.4606, 0.5902, 0.3359]], "relaxed_in": "vdW-DF3-opt2", "starting_structure": "a measured one from the Crystallography Open Database", "before_relaxation": {"space_group": "P-1", "cell": {"a": 6.461, "b": 7.031, "c": 9.584, "alpha": 108.84, "beta": 90.89, "gamma": 116.16}, "sites": [["Nb", "2i", 0.1066, 0.2225, 0.2237], ["Br", "2i", 0.0778, 0.815, 0.5637], ["Br", "2i", 0.1233, 0.6183, 0.8526], ["Br", "2i", 0.2479, 0.1873, 0.9552], ["Br", "2i", 0.3074, 0.0057, 0.2482], ["Br", "2i", 0.4542, 0.5844, 0.3336]]}}, "values": {"volume_Å3_per_atom": 30.03, "density_g_per_cm3": 4.54, "formation_energy_eV_per_atom": -0.872, "band_gap_eV": 1.43, "least_direct_gap_eV": 1.52, "magnetic_order": "none"}, "measured": ["Measured at 215 K: a = 6.461 Å, b = 7.031 Å, c = 9.584 Å, α = 108.84°, β = 90.89° and γ = 116.16° (Tragl and Meyer, Zeitschrift für Kristallographie - New Crystal Structures 222, 161, 2007; COD 8102968). The relaxed volume is 0.8% smaller. In the measured cell, the relaxed fractional coordinates put every atom within 0.05 Å of its measured place."], "notes_on_the_results": {"notes": ["Relaxed NbBr₅: space group P-1, 12 atoms in the primitive cell, 30.03 Å³ per atom, 4.54 g/cm³", "Neighbours: Nb has 6 Br at 2.43 to 2.72 Å [NbBr₆ octahedron, uneven bonds, angles 80 to 102°]. Br1 has 1 Nb at 2.43 Å. Br2 has 1 Nb at 2.48 Å. Br3 has 2 Nb at 2.72 Å (100° apart). Br4 has 1 Nb at 2.49 Å. Br5 has 1 Nb at 2.43 Å.", "The strongest bonds, judged by their lengths, form separate Nb₂Br₁₀ groups, and the shortest contact between those is Br–Br at 3.65 Å.", "Formation energy: −0.872 eV per atom, from bcc Nb (space group Im-3m) and solid Br₂ (space group Cmce).", "Magnetism: no moments survive from a start with parallel spins.", "Band gap (vdW-DF3-opt2): 1.43 eV, indirect, from a point near k = (−0.13, 0.11, 0.03) to a point near k = (0.28, 0.19, −0.34). The least direct gap is 1.52 eV, at a point near k = (−0.16, 0.08, 0.05). Here k is in the reciprocal axes of the conventional cell."]}, "run_times": {"this_calculation": ["VASP, vdW-DF3-opt2 single point (12 atoms, 18 k-points, spin-polarised, light settings): 2.3 min on 16 vCPUs (AMD EPYC).", "The learned potential PET-OMat, finite-difference Hessian to precondition DFT's relaxation, 2 runs (12 atoms): 9 s each on 4 vCPUs (Intel Xeon).", "VASP, vdW-DF3-opt2 relaxation, 2 runs (12 atoms): 6.6 min (75 k-points, 3 steps) and 7.5 min (18 k-points, 7 steps) on 16 vCPUs.", "VASP, vdW-DF3-opt2 single point with band energies (12 atoms, 32 k-points, bands at 207 k-points): 6.5 min on 16 vCPUs (Intel Xeon).", "Together these used 6.1 vCPU-hours."]}}